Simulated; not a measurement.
{"formula": "V2O5", "space_group": "Fdd2", "property": "spin–orbit splittings at the band edges", "method": {"name": "r²SCAN with spin–orbit coupling", "program": "dft", "known_error": "In our tests on 11 semiconductors with no atom heavier than tellurium, r²SCAN's split-off energies were typically 5% under the measured ones (in Carrier and Wei, arXiv:cond-mat/0403409), while its gaps are usually too narrow, and its spin splittings have had only one test against measurement (Sakano et al., arXiv:1205.3005)."}, "notes": ["The bands, and so the gap, were made self-consistent with spin–orbit coupling, with no atom moved.", "Coordinates of k are in the reciprocal axes of the conventional cell.", "The remaining notes are on the crystal's structure and ground state.", "In our tests on thirteen oxides of pentavalent V, the gap in r²SCAN was from 13% narrower than the measured one to 30% wider, and more often wider."], "caution": "The crystal's structure or ground state is in some doubt; see the notes after the results.", "structure": {"cell": {"a": 10.146, "b": 19.975, "c": 5.525}, "sites": [["V", "16b", 0.0423, 0.0802, 0], ["O", "8a", 0, 0, 0.1127], ["O", "16b", 0.1018, 0.372, 0.4539], ["O", "16b", 0.1345, 0.3213, 0.0006]], "relaxed_in": "r²SCAN", "starting_structure": "a calculated one from the Alexandria database"}, "values": {"r²SCAN_gap_without_the_coupling_eV": 3.19, "r²SCAN_gap_with_the_coupling_eV": 3.19, "valence_top_at": "Γ", "conduction_bottom_at": "near k = (0.42, 0, 0)", "valence_spin_splitting_meV": 0, "valence_spin_splitting_coefficient_α_eV_Å": "under 0.05", "conduction_spin_splitting_meV": 5}, "measured": ["Measured on V2O5 (Pmmn): band gap 2.3 eV.", "Measured on V2O5 (Pmmn): optical gap 2.31 eV (powder, diffuse reflectance).", "Measured on V2O5 (phase not stated): optical gap 2.2 eV (undoped)."], "ground_state": {"method": "r²SCAN", "program": "dft", "energy_above_hull_meV_per_atom": 52, "magnetic_order": "none"}, "notes_on_the_results": {"notes": ["Without the coupling, neither edge is a threefold level that lies clear of the other bands, so no split-off energy is given.", "Spins at the valence edge: the band's two branches lie within 1 meV of each other. Near Γ they have no splitting that is linear in k, or one with a coefficient under 0.05 eV Å.", "Spins at the conduction edge: the band's two branches lie 4.5 meV apart. The edge is a valley away from the k-points at which time reversal makes them meet, so it has no linear coefficient.", "The remaining notes are on the crystal's structure and ground state.", "The crystal lies 52 meV per atom above another structure of this formula, one from our own calculations in space group P4/n.", "Another structure of this formula, a measured one (COD 2020756) in space group Pmmn, lies 40 meV per atom below the crystal."]}, "run_times": {"this_property": ["r²SCAN+SOC single point with band energies (14 atoms, 48 k-points, with a search for the band edges over many further k-points): 34 s on 16 vCPUs (AMD EPYC)."]}}